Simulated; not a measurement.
{"step": "CH3CH2CH3* → CH3CH2CH2* + H*", "face": "CoAl(110)", "about": "Part of a network of reactions for the thermal atomic layer deposition of CoAl on itself. The slab was cut from the crystal at rev-vdW-DF2's lattice (a = 2.839 Å), and is 6.2 Å thick, with its lowest 50% of atoms held and Al and Co outermost. It's the face that NiAl and RhAl have lowest in rev-vdW-DF2, and its surface energy is 5% above that of CoAl's own lowest, (210), at the middle of the film's range of chemical potentials. In rev-vdW-DF2's tests of this slab with Cl, CO and an adatom, a finer k-mesh than the energies' moved an energy of adsorption by up to 0.02 eV (0.8%), a wider cell (where the site was the same) by 0.006 eV (0.3%), and more held layers by 0.04 eV (1.9%), where the percentages are of those energies' mean size. The clean slab has no moment in rev-vdW-DF2, but r²SCAN+rVV10 has a magnetic state that is 41 meV an atom lower, which isn't used.", "method": "Plane-wave PAW DFT in our DFT code. rev-vdW-DF2 made the structures and vibrations, from starts that learned potentials proposed, and r²SCAN+rVV10, optB88-vdW and RPBE are single points on those structures. optB88-vdW is close kin to rev-vdW-DF2, so their agreement shows little, and RPBE has no dispersion, so it binds large fragments too weakly. A star marks what is adsorbed. Each fragment is alone in its cell on a clean face, where a film that grows is crowded and rough. Energies are electronic, with no zero-point energy unless they say so. The slab is Al32Co32, with its lowest 32 atoms held, in a cell of 0.91 nm² by 25 Å, with a dipole correction. Its k-mesh is 2×2 shifted for structures and 3×3 shifted for energies, which are extrapolated from a Gaussian smearing of 0.2 eV. Each energy had a search for lower electronic states. rev-vdW-DF2's also tested for a magnet, and the other methods have spin only where it found one. Wavenumbers are with the slab held still, so by the reduced mass the stretch of a bond to one of its atoms is too low, by up to about half where that atom is much the lighter. Reactants and products are each at their lowest found, and apart, from runs that aren't among those timed here. Free molecules and solids were relaxed in rev-vdW-DF2 too, in cells and meshes of their own, and each method has one cutoff for them and the slab. Atoms count as bonded within 1.22 times the sum of their covalent radii plus 0.1 Å, and hollows of different stacking aren't told apart.", "search": "The learned potential PET-MAD began 18 scans and 40 guesses with the bonds half made, and refined the lowest, which it also tried at 24 other places. Another learned potential climbed from 32 copies of the lowest tops. DFT tried 3 of the lowest paths, and a lower one may exist. Moves between sites and conformers are taken to be faster than the step. One calculator jumped between all these structures, which is the likely cause of any warning on its trajectory's energy.", "known_errors": ["Against 15 barriers of small molecules on Ru, Rh, Ir and NiAl, derived from measurements (three are those of functionals that match molecular beams, one of them RPBE), the mean absolute error was 0.41 eV (46% of the mean size) in rev-vdW-DF2, 0.50 (55%) in r²SCAN+rVV10, 0.35 (39%) in optB88-vdW and 0.16 (18%) in RPBE. On average rev-vdW-DF2 put the 7 from the gas 0.56 eV (77%) too low, the 5 splittings on the surface 0.29 eV (31%) too low and the 3 recombinations 0.28 eV (22%) too high. In rev-vdW-DF2, 29 differences between them of over 0.2 eV (0.87 on average) were 58% off, and 86% had the right sign. So rev-vdW-DF2 missed our pass mark (0.2 eV and 25%, with differences under 50% off and 85% right in sign). RPBE met it. Trends between faces are barely tested. No measured case had a halogen, a precursor or a large ligand, or was on Mo or a silicide.", "A random 162 steps were searched again on PET-MAD alone, about three times as hard and from another seed. In rev-vdW-DF2 its top was over 0.1 eV lower (about 14% of a typical barrier) in 24, and that much higher in 11. Only 10 of the lower ones were converged saddles that lead to the products, and those were at most 0.5 eV lower.", "As a test of the program alone, VASP made r²SCAN+rVV10 single points on the same structures for 1099 steps of smaller fragments without spin. Its barriers differed from our DFT code's by a mean 0.004 eV (0.6% of their mean size), and by at most 0.03."], "outcome": "The top is a saddle that was converged on DFT's forces, with a negative curvature along its mode. DFT relaxations from its two sides gave the structures before and after it. Those could stop at 0.05 eV/Å, so either may be a shelf and no true minimum.", "top_above_the_reactants_eV": {"rev-vdW-DF2": 0.61, "r²SCAN+rVV10": 0.58, "optB88-vdW": 0.72, "RPBE": 0.87, "range": "0.29 eV, 42% of their mean size (0.14 eV without RPBE)"}, "top_above_the_free_molecule_eV": {"rev-vdW-DF2": 0.26, "r²SCAN+rVV10": 0.15, "optB88-vdW": 0.31, "RPBE": 1.09, "range": "0.94 eV, 208% of their mean size (0.16 eV without RPBE)", "signs": "agree"}, "reaction_energy_eV": {"rev-vdW-DF2": -0.23, "r²SCAN+rVV10": -0.41, "optB88-vdW": -0.06, "RPBE": 0.09, "range": "0.50 eV, 253% of their mean size (0.35 eV without RPBE)", "signs": "differ, but only by RPBE's"}, "rates": {"about": "By transition-state theory, at kT/h over the highest in free energy of the top and the two sides, with no tunnelling, diffusion or count of equivalent paths. Where two fragments meet, a constant is per site, and is to be multiplied by both coverages. The adsorbate's atoms vibrate harmonically on a rigid slab, with imaginary modes and those under 50 cm⁻¹ raised to that, which understates the entropy of what is loosely bound.", "°C": [200, 300, 400], "forward": {"rev-vdW-DF2_zero_point_change_to_the_top_eV": -0.13, "rev-vdW-DF2_prefactor_over_the_top_at_300_°C_per_s": "6.8e+11", "log10_rate_constant_per_s": {"rev-vdW-DF2": [6.7, 7.6, 8.3], "r²SCAN+rVV10": [7.1, 7.9, 8.5], "optB88-vdW": [5.5, 6.6, 7.4], "RPBE": [4.0, 5.4, 6.4], "range": [3.1, 2.5, 2.1], "range_without_RPBE": [1.6, 1.3, 1.1]}}, "backward": {"rev-vdW-DF2_zero_point_change_to_the_top_eV": 0.03, "rev-vdW-DF2_prefactor_over_the_top_at_300_°C_per_s": "9.5e+12", "log10_rate_constant_per_s": {"rev-vdW-DF2": [3.6, 5.2, 6.4], "r²SCAN+rVV10": [2.1, 4.0, 5.4], "optB88-vdW": [4.2, 5.8, 6.9], "RPBE": [4.2, 5.8, 6.9], "range": [2.1, 1.8, 1.5], "range_without_RPBE": [2.1, 1.8, 1.5]}}, "from_the_gas": {"about": "Of an ideal gas that is trapped at every collision, and then either leaves or takes this step, on 15 sites a nm².", "collisions_per_site_and_s_at_10_Pa": [12000.0, 11000.0, 10000.0], "log10_chance_per_collision": {"rev-vdW-DF2": [-5.1, -4.7, -4.4], "r²SCAN+rVV10": [-4.0, -3.8, -3.6], "optB88-vdW": [-5.7, -5.2, -4.9], "RPBE": [-14.0, -12.1, -10.7], "range": [10.0, 8.3, 7.1], "range_without_RPBE": [1.7, 1.4, 1.3]}}}, "in_rev-vdW-DF2": {"apart": {"CH3CH2CH3*": "no bond to the slab", "CH3CH2CH2*": "C to 1 Al and 2 Co", "H*": "H to 2 Co"}, "along_the_path": {"before": {"eV_against_the_top_on_the_structures_mesh": -0.57, "parting_C1–H3_Å": 1.12, "bonded": "no bond to the slab"}, "top": {"eV_against_the_top_on_the_structures_mesh": 0.0, "parting_C1–H3_Å": 1.57, "bonded": "C to 1 Co; H to 1 Co"}, "after": {"eV_against_the_top_on_the_structures_mesh": -0.71, "parting_C1–H3_Å": 2.85, "bonded": "C to 2 Co; H to 2 Co; H to 1 Co"}}, "at_the_top": {"bonds_to_the_slab_Å": {"C1–Co(s)": [2.21], "H3–Co(s)": [1.55]}, "own_bonds_Å": {"C1–C5": 1.53, "C5–C8": 1.52}, "bader_charge_e": -0.26, "bader_charges_e": {"C1": -0.17, "C5": 0.05, "C8": 0.01}, "work_function_eV": {"clean": 5.0, "with_it": 4.42}, "d_band_centre_of_the_bonded_atoms_when_clean_eV": -0.72, "largest_move_of_a_slab_atom_Å": 0.19, "wavenumbers_cm-1": "942i 51 77 104 130 191 257 337 364 494 697 768 863 945 990 1039 1104 1167 1235 1307 1358 1401 1409 1425 1435 1781 2807 2886 2914 2953 2963 3009 3019", "structure_Å": "C1 0.00 0.00 2.20; H2 -0.91 0.53 2.51; H3 -0.65 -0.85 1.04; H4 0.84 0.70 2.25; C5 0.24 -1.22 3.07; H6 0.57 -0.86 4.06; H7 1.10 -1.81 2.68; C8 -0.97 -2.12 3.25; H9 -1.81 -1.57 3.71; H10 -0.75 -2.99 3.89; H11 -1.33 -2.51 2.28; Co(s) 0.11 -0.02 -0.02"}}, "notes": ["In RPBE the reactant lies above the free molecule at this structure, so that method's rates here mean little.", "No barrier was sought between the gas and its adsorbed state."], "run_times": ["a search for a fragment's poses with the learned potential PET-MAD (75 atoms): 496 s on 16 vCPUs (AMD EPYC).", "a search for a step's saddles with the learned potential PET-MAD (75 atoms): 567 s on 16 vCPUs (AMD EPYC).", "rev-vdW-DF2 search for a saddle and its ends in our DFT code, with the learned potential PET-MAD choosing the steps (75 atoms): 631 s on 16 vCPUs (AMD EPYC).", "rev-vdW-DF2 relaxation of a slab in our DFT code (64 atoms): 17 s on 16 vCPUs (AMD EPYC).", "rev-vdW-DF2 single point on a slab in our DFT code, with a search for lower electronic states, 3 runs (64 to 75 atoms): 11 to 472 s each on 16 vCPUs (AMD EPYC).", "r²SCAN+rVV10 single point on a slab in our DFT code, with a search for lower electronic states, 2 runs (64 to 75 atoms): 66 to 118 s each on 16 vCPUs (AMD EPYC).", "optB88-vdW single point on a slab in our DFT code, with a search for lower electronic states, 2 runs (64 to 75 atoms): 23 to 45 s each on 16 vCPUs (AMD EPYC).", "RPBE single point on a slab in our DFT code, with a search for lower electronic states, 2 runs (64 to 75 atoms): 18 to 34 s each on 16 vCPUs (AMD EPYC).", "searches for saddles and their ends with a learned potential, and not DFT (75 atoms): 26 s on one shared H100.", "rev-vdW-DF2 force constants of an adsorbate by finite differences in our DFT code, 2 runs (75 atoms): 417 to 449 s each on 16 vCPUs (AMD EPYC)."]}